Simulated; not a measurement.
{"step": "Si–H + H₂S → Si–SH + H₂", "site": "a dangling bond on Si, backed by two Si and one O", "place": "0.5 Å into the Si from interface 4, the lower (001) face of Si under SiO₂", "stack": "HfO₂/SiO₂ on Si(001)", "series": ["a molecule that takes the H off one passivated site (at H114, a dangling bond on Si, backed by two Si and one O) in a stack of HfO₂/SiO₂ on Si(001), by the molecule", "X–H + H₂S → X–SH + H₂ (X is the site's own atom), at the dangling bond that H114 leaves in a stack of HfO₂/SiO₂ on Si(001), and in stacks of the same bonding, by the channel's share of Ge"], "model": "The clean cell has 289 atoms and is 10.9 × 10.9 Å in the plane. It repeats 16 Å of Si, 6 Å of amorphous SiO₂, 10 Å of amorphous HfO₂ and 6 Å of amorphous SiO₂, with no vacuum. The cell is a periodic stack of 16 Å of Si(001), at its own r²SCAN lattice in the plane, and 10 Å of amorphous HfO₂, of about 9.5 g/cm³, with 6 Å of amorphous SiO₂ between them on each side. The channel's two faces have 24 Si–O and 4 Si–H bonds, and 2 Si–Si between their own atoms. The film has just enough oxygen to close every shell. The learned potentials NEP89 and PET-MAD melted the film and cooled it over about 160 ps, with restraints that kept the faces' chosen bonds, the layers and a small dipole, and kept it from crystallising. It was chosen from several such quenches for a clean gap and a weak field in the channel, in r²SCAN. r²SCAN made and undid 24 defects in it, to let it settle, and relaxed its atoms and its period. A real interface has many local structures, and this is only one model.", "method": "Plane-wave PAW DFT in our DFT code, with waves that fade out about a cutoff of 510 eV and end at 561, the one k-point (¼, ¼, ¼) and 0.01 eV of Gaussian smearing. A model of springs sketched routes for this step, with its possible partners and the sides from which they meet. A learned potential followed those, and proposed 4 routes. The meta-GGA r²SCAN took a single point at each one's top, and relaxed the ends of each, with all atoms free in a fixed lattice. It ran a climbing-image nudged elastic band of five inner images on 3 of them, and the one with about the lowest top is given, with a preference for the named bonds and for low ends. The screened hybrid HSE06 then relaxed that route's ends and band again. The values in the double range-separated hybrid HISS are single points on HSE06's structures. The values in r²SCAN+rVV10 and the GGA RPBE are single points on r²SCAN's structures. The periodic images of each stage's fitted dipole are removed by this study's own model of layered dielectrics. Every functional's start, top and end were solved with a search for lower electronic states. This is one step at one site of one model, and another mechanism can be lower. The energies have no vibrations, tunnelling or temperature.", "known_errors": "Against 10 measured activation energies of H₂'s reaction with dangling bonds and of the H's loss, with zero-point terms, HSE06 was 0.35 eV off on average (16% of their size). That missed our marks, but beat predicting no change between like cases. The others' mean misses were: HISS 0.36 eV (17%), r²SCAN 0.39 eV (18%). At the Si and Ge of a channel, its barriers counted from H₂ in the gas were on average 0.33 eV too low (21%), and its energies to free an H atom 0.48 eV too high (18%). Some of the measured barriers count from H₂ dissolved in the oxide, which could move that first error by 0.1 eV (6%) either way. Those are all in Si, SiGe, SiC or SiO₂, and no other material's, passivant's or step's energy was checked. In 162 cases drawn at random, a wider search from another seed found a top over 0.1 eV lower in r²SCAN for 11, by up to 1.05 eV (65% of its barrier). In 124 cases, VASP's r²SCAN barrier on the same structures differed by 0.01 eV on average (0.9%).", "notes": ["In r²SCAN another route's end, with the products placed otherwise, lies 0.10 eV under this one's, so the barrier from there is that much higher."], "conventions": "The reaction energy is the end's less the start's. Each is this route's own local minimum, with the reactants or the products side by side, and their lowest form can lie well under it. Atoms keep their numbers in the clean stack, but for added ones and the site's own H, which follow those, and z runs across the layers. Each near atom is given in one periodic image, so a bond may cross the cell's edge. An IAO charge is an atom's charge in our DFT code's intrinsic atomic orbitals.", "bonds_in_HSE06": {"broken": ["Si4–H290", "Hf266–S291", "S291–H293"], "formed": ["Si4–S291", "H290–H293"]}, "barrier_eV": {"HSE06": 1.67, "HISS": 1.79, "r²SCAN": 1.57, "r²SCAN+rVV10": 1.55, "RPBE": 1.49}, "reverse_barrier_eV": {"HSE06": 1.14, "HISS": 1.18, "r²SCAN": 1.03, "r²SCAN+rVV10": 1.01, "RPBE": 1.07}, "reaction_energy_eV": {"HSE06": 0.53, "HISS": 0.61, "r²SCAN": 0.53, "r²SCAN+rVV10": 0.54, "RPBE": 0.42}, "eV over the neutral passivated site alone and H₂S in the gas": {"start": {"HSE06": -0.25, "HISS": -0.37, "r²SCAN": -0.51, "r²SCAN+rVV10": -0.87, "RPBE": 0.37}, "top": {"HSE06": 1.42, "HISS": 1.42, "r²SCAN": 1.06, "r²SCAN+rVV10": 0.67, "RPBE": 1.86}, "end": {"HSE06": 0.28, "HISS": 0.24, "r²SCAN": 0.02, "r²SCAN+rVV10": -0.33, "RPBE": 0.79}}, "agreement_of_the_functionals": {"spread_of_the_barrier": "0.30 eV, or 18% of HSE06's barrier", "all_give_the_reaction_energy_one_sign": true}, "paths": {"HSE06": {"distance_along_it_angstrom": [0.0, 0.05, 1.91, 3.3, 4.67, 6.35, 7.79], "uncorrected_energy_eV": [0.0, 0.0, 0.07, 0.62, 1.8, 0.77, 0.53], "lengths_angstrom": {"Si4–H290": [1.48, 1.48, 1.48, 1.51, 2.07, 2.29, 2.39], "Si4–S291": [3.64, 3.63, 3.59, 3.58, 3.24, 2.22, 2.16], "Hf266–S291": [2.71, 2.71, 2.71, 2.75, 2.63, 3.34, 3.87], "H290–H293": [2.31, 2.32, 2.23, 1.36, 0.78, 0.75, 0.75], "S291–H293": [1.34, 1.34, 1.34, 1.38, 2.26, 2.53, 2.82]}}, "r²SCAN": {"distance_along_it_angstrom": [0.0, 1.06, 2.27, 3.38, 4.71, 6.26, 7.78], "uncorrected_energy_eV": [0.0, 0.18, 0.11, 0.62, 1.69, 0.8, 0.53], "lengths_angstrom": {"Si4–H290": [1.48, 1.49, 1.48, 1.52, 2.11, 2.29, 2.4], "Si4–S291": [3.63, 3.88, 3.6, 3.57, 3.27, 2.25, 2.17], "Hf266–S291": [2.71, 2.73, 2.73, 2.75, 2.62, 3.24, 3.82], "H290–H293": [2.32, 1.77, 2.0, 1.34, 0.78, 0.75, 0.75], "S291–H293": [1.34, 1.34, 1.34, 1.4, 2.29, 2.52, 2.82]}}}, "hydrogen's_vibrations_in_r²SCAN": {"moving_atoms_with_all_others_held": ["H290", "H293"], "harmonic_modes_per_cm": {"start": [542, 647, 785, 809, 2181, 2658], "top": ["6i", 250, 443, 578, 774, 3759], "end": [195, 379, 482, 505, 667, 4226]}, "zero_point_energy_to_add_eV": {"barrier": {"H": -0.113, "D": -0.08}, "reverse_barrier": {"H": -0.04, "D": -0.028}, "reaction_energy": {"H": -0.072, "D": -0.051}}}, "rates": {"about": "Estimates as (kT/h) exp(−barrier/kT), with any zero-point term above, and with no entropy or tunnelling. They are for atoms that already lie as at that end, so the supply of a reactant isn't in them. A barrier under 0.15 eV has none, nor has a path with no top between its ends, or an end that is held or that lies over a dip. The isotope ratio is from the harmonic partition functions of the modes above. An error of 0.1 eV is a factor of 18 at 125 °C, and of 6 at 400 °C.", "forward at 125 °C": {"log10_per_second": {"HSE06": -6.8, "HISS": -8.3, "r²SCAN": -5.5, "r²SCAN+rVV10": -5.3, "RPBE": -4.5}, "spread_in_decades": 3.8, "rate_over_that_with_D_for_every_moving_H": 2.2}, "forward at 400 °C": {"log10_per_second": {"HSE06": 1.5, "HISS": 0.6, "r²SCAN": 2.2, "r²SCAN+rVV10": 2.4, "RPBE": 2.8}, "spread_in_decades": 2.2, "rate_over_that_with_D_for_every_moving_H": 1.6}, "reverse at 125 °C": {"log10_per_second": {"HSE06": -1.0, "HISS": -1.5, "r²SCAN": 0.4, "r²SCAN+rVV10": 0.6, "RPBE": -0.1}, "spread_in_decades": 2.1, "rate_over_that_with_D_for_every_moving_H": 1.8}, "reverse at 400 °C": {"log10_per_second": {"HSE06": 4.9, "HISS": 4.6, "r²SCAN": 5.7, "r²SCAN+rVV10": 5.9, "RPBE": 5.4}, "spread_in_decades": 1.3, "rate_over_that_with_D_for_every_moving_H": 1.6}}, "electrons_in_HSE06": {"gap of Si, eV": 1.13, "start": {"iao_charges": {"H290": -0.12, "S291": -0.05, "H292": 0.14, "H293": 0.15, "Si4": 0.67}}, "top": {"iao_charges": {"H290": 0.01, "S291": -0.51, "H292": 0.11, "H293": 0.08, "Si4": 0.87}, "localised orbitals over the valence edge of Si": [{"eV": -1.48, "spin": "both", "filling": 1.0, "largest_shares": {"S291": 0.42}}]}, "end": {"iao_charges": {"H290": 0.01, "S291": -0.3, "H292": 0.12, "H293": 0.03, "Si4": 0.77}}}, "ends_in_HSE06": {"start": [{"atom": "H290", "bonds_angstrom": {"Si4": 1.481}}, {"atom": "S291", "bonds_angstrom": {"H293": 1.34, "H292": 1.347, "Hf266": 2.713}, "bond_angles_degrees": [90.1, 94.7, 110.8]}, {"atom": "H292", "bonds_angstrom": {"S291": 1.347}}, {"atom": "H293", "bonds_angstrom": {"S291": 1.34}}, {"atom": "Si4", "bonds_angstrom": {"H290": 1.481, "O110": 1.647, "Si10": 2.321, "Si15": 2.325}, "bond_angles_degrees": [105.0, 106.3, 106.7, 110.1, 110.4, 118.2]}], "end": [{"atom": "H290", "bonds_angstrom": {"H293": 0.753}}, {"atom": "S291", "bonds_angstrom": {"H292": 1.339, "Si4": 2.158}, "bond_angles_degrees": [98.3]}, {"atom": "H292", "bonds_angstrom": {"S291": 1.339}}, {"atom": "H293", "bonds_angstrom": {"H290": 0.753}}, {"atom": "Si4", "bonds_angstrom": {"O110": 1.621, "S291": 2.158, "Si15": 2.363, "Si10": 2.37}, "bond_angles_degrees": [98.5, 100.0, 106.2, 111.6, 113.3, 123.6]}]}, "near_atoms_in_HSE06_angstrom": {"start": {"H293": [-0.55, -1.68, -1.63], "H290": [-0.18, -0.38, 0.24], "Si4": [-0.95, -1.04, 1.32], "S291": [-0.87, -0.56, -2.29], "H292": [0.4, -0.27, -2.63], "O115": [2.01, 1.63, -0.13], "O152": [0.08, 2.44, -1.67], "O110": [-1.99, -2.15, 0.68], "Si185": [1.68, 2.11, -1.63], "Si10": [-2.28, 0.52, 2.42], "Si15": [0.56, -2.27, 2.57], "O199": [2.12, 0.93, -2.65], "Si5": [2.43, 2.26, 1.33], "O109": [-2.22, 3.17, 0.92], "Si13": [0.59, 3.24, 2.41], "O108": [3.23, -2.31, 0.98], "Si18": [-0.81, 1.84, 3.74], "Si14": [3.4, 0.47, 2.47], "Si23": [1.97, -0.86, 3.82], "O177": [3.05, -2.57, -1.94], "O117": [1.67, -4.03, -0.21], "O155": [-2.89, -2.45, -2.41], "Si3": [-3.04, -3.34, 1.1], "Hf266": [-2.08, -2.03, -4.21], "Si211": [2.29, 1.11, -4.28], "O134": [1.37, -0.1, -4.86], "O223": [1.0, -4.18, -2.68], "O267": [-1.95, 1.95, -4.34], "Si29": [0.55, 0.48, 5.14], "O192": [0.43, -2.49, -4.54], "Si19": [-3.57, -0.9, 3.78], "Si20": [-0.75, -3.66, 3.91], "O187": [-3.07, -0.19, -4.57], "Si166": [1.61, -1.63, -5.32], "Si198": [0.23, -4.09, -4.12]}, "top, those over 0.1 Å from the start": {"H293": [0.0, 0.0, 0.0], "H290": [0.32, 0.19, 0.69], "Si4": [-1.11, -1.17, 1.31], "S291": [-0.77, -0.96, -1.9], "H292": [0.4, -0.44, -2.32], "O110": [-2.14, -2.24, 0.74], "O155": [-3.01, -2.49, -2.33], "Si3": [-3.18, -3.47, 1.12], "Hf266": [-2.03, -1.95, -3.98]}, "end, those over 0.1 Å from the start": {"H293": [0.36, 0.72, 1.28], "H290": [0.81, 0.24, 1.64], "Si4": [-1.04, -1.17, 1.09], "S291": [-0.35, -0.88, -0.93], "H292": [0.86, -0.37, -0.65], "O110": [-2.23, -2.23, 0.79], "Si10": [-2.26, 0.47, 2.3], "Si15": [0.52, -2.29, 2.47], "O155": [-2.78, -2.45, -2.35], "Si3": [-3.2, -3.48, 1.15], "O192": [0.38, -2.44, -4.43], "O187": [-2.95, -0.19, -4.48]}}, "other_routes_in_r²SCAN": ["Its top lies 0.00 eV over the given one's.", "Its top lies 0.25 eV over the given one's."], "run_times": ["r²SCAN relaxation in our DFT code (289 atoms): 156 s on 16 vCPUs (AMD EPYC).", "r²SCAN single point with a search for lower states in our DFT code, 4 runs (289 to 292 atoms): 184 to 229 s each on 32 vCPUs (AMD EPYC).", "sketches of the reaction's routes from a model of springs: 3 s on 2 vCPUs (AMD EPYC).", "searches for saddles and their ends with a learned potential, and not DFT (292 atoms): 118 s on one shared H100.", "r²SCAN single point in our DFT code, 4 runs (292 atoms): 68 to 87 s each on 16 vCPUs (AMD EPYC).", "r²SCAN relaxation of a reaction's end in our DFT code, 8 runs (292 atoms): 134 to 245 s each on 16 vCPUs (AMD EPYC).", "r²SCAN elastic band in our DFT code, 3 runs (292 atoms): 1,055 to 1,236 s each on 32 vCPUs (AMD EPYC).", "HSE06 relaxation in our DFT code (289 atoms): 481 s on 32 vCPUs (AMD EPYC).", "HSE06 single point with a search for lower states in our DFT code (289 atoms): 74 s on one H100.", "HSE06 relaxation of a reaction's end in our DFT code, 2 runs (292 atoms): 23 to 28 s each on one H200.", "HSE06 elastic band in our DFT code (292 atoms): 249 s on one H200.", "HSE06 single point with a search for lower states in our DFT code, 3 runs (292 atoms): 73 to 80 s each on one H200.", "HISS single point with a search for lower states in our DFT code, 4 runs (289 to 292 atoms): 100 to 110 s each on one H200.", "RPBE single point with a search for lower states in our DFT code, 4 runs (289 to 292 atoms): 87 to 114 s each on 32 vCPUs (AMD EPYC).", "r²SCAN+rVV10 single point with a search for lower states in our DFT code, 4 runs (289 to 292 atoms): 104 to 193 s each on 32 vCPUs (AMD EPYC, Intel Xeon).", "r²SCAN displacements of hydrogen in our DFT code, 3 runs (292 atoms): 431 to 563 s each on 16 vCPUs (AMD EPYC)."]}